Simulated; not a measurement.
{"fragment": "C2H2", "formula": "C2H2", "covered_by": "CO*, 6 in the cell, or 6.0 a nm²", "face": "Rh(111)", "about": "Part of a network of reactions for the thermal atomic layer deposition of Rh on itself. The slab was cut from the crystal at rev-vdW-DF2's lattice (a = 3.811 Å), and is 6.6 Å thick, with its lowest 50% of atoms held. In rev-vdW-DF2's tests of this slab with Cl, CO and an adatom, a finer k-mesh than the energies' moved an energy of adsorption by up to 0.01 eV (0.6%), a wider cell (where the site was the same) by 0.04 eV (2.1%), and more held layers by 0.06 eV (3.0%), where the percentages are of those energies' mean size. The clean slab has no moment in rev-vdW-DF2, but r²SCAN+rVV10 has a magnetic state that is 3 meV an atom lower, which isn't used.", "method": "Plane-wave PAW DFT in our DFT code. rev-vdW-DF2 made the structures and vibrations, from starts that learned potentials proposed, and r²SCAN+rVV10, optB88-vdW and RPBE are single points on those structures. optB88-vdW is close kin to rev-vdW-DF2, so their agreement shows little. RPBE has no dispersion, so it binds large fragments too weakly, to the slab and to each other. A star marks what is adsorbed. Energies are electronic, with no zero-point energy unless they say so. PET-MAD ran with D3 dispersion. The slab is Rh64, with its lowest 32 atoms held, in a cell of 1.01 nm² by 22.5 Å, with a dipole correction. Its k-mesh is 2×2 shifted for structures and 3×3 shifted for energies, which are extrapolated from a Gaussian smearing of 0.2 eV. Each energy had a search for lower electronic states. rev-vdW-DF2's also tested for a magnet, and the other methods have spin only where it found one. In a bond or a structure the slab's atoms are marked (s) and the layer's (l), and z is from the slab's highest atom under the layer alone. Atoms count as bonded within 1.22 times the sum of their covalent radii plus 0.1 Å, and hollows of different stacking aren't told apart. Wavenumbers are with the slab held still, so by the reduced mass the stretch of a bond to one of its atoms is too low, by up to about half where that atom is much the lighter. The layer is held still too, so the stretch of a heavy atom's bond to one of its light atoms can be several times too low. The layer's copies are spectators, and whatever the equation names is added to them. Every structure has that same count, which stay whole on the slab but are arranged anew, and its energy is taken against the layer alone, as its own search arranged it, which needn't be the lowest way. What is added can squeeze the spectators into the rest of a small cell, which can cost more than on a wide face at this coverage. Only a metal atom that is added, bare or in a complex, may bond to spectators, and not if one of its ligands is their like. Any other bond to one counts as another species, and so as another step. Whether such a layer would form, or last at a process's temperature, isn't tested here.", "the_layer_alone_in_rev-vdW-DF2": {"copies_by_their_bonds": {"C to 3 Rh": 6}}, "known_errors": ["Against 9 binding energies of H, O and small molecules on Ru, Rh and Ir, derived from measurements, the mean absolute error was 0.33 eV (29% of the mean size) in rev-vdW-DF2, 0.49 (43%) in r²SCAN+rVV10, 0.33 (29%) in optB88-vdW and 0.29 (25%) in RPBE. In rev-vdW-DF2, all of them were too strong. RPBE's error is mostly that of NH₃ and two alkanes, which it binds too weakly or not at all. In rev-vdW-DF2, 7 differences between them of over 0.2 eV (0.61 on average) were 25% off, and 100% had the right sign. So rev-vdW-DF2 missed our pass mark (0.2 eV and 25%, with differences under 50% off and 85% right in sign). Trends between faces are barely tested. No measured case had a halogen, a precursor or a large ligand, or was on Mo or a compound.", "That check is of clean faces. Among spectators only two values were checked, water's binding among O on Ru and CO's barrier to burning among O on Rh (with 0.44 of a layer, against the measured 0.5), and the mean absolute error was 0.18 eV (20% of the mean size) in rev-vdW-DF2, 0.33 (37%) in r²SCAN+rVV10, 0.18 (21%) in optB88-vdW and 0.27 (30%) in RPBE. These are too few for a pass.", "A lower arrangement may exist. A fragment that is no step's reactant has seldom had such a start.", "Of 161 random states and tops on covered faces, a search twice as long from another seed found one lower by over 0.1 eV for 29 (18%), by 1.12 eV at most, and only a higher one for 25. It found one for 1 of the 2 that had none.", "In 14 random cases with no spin in the narrower cells, VASP's r²SCAN+rVV10 gave the saddles' heights over their two ends within 0.008 eV of this program's on average (1.0% of their mean size), and 0.04 eV at worst."], "search": "The learned potential PET-MAD relaxed 56 starts, and then 32 changes to the lowest. Another learned potential relaxed the lowest again. DFT relaxed 5 of the proposed structures.", "reaction": "C2H2(g) → C2H2*", "its_energy_eV": {"covered": {"rev-vdW-DF2": -2.83, "r²SCAN+rVV10": -3.12, "optB88-vdW": -2.7, "RPBE": -1.91, "range": "1.21 eV, 46% of their mean size (0.42 eV without RPBE)", "signs": "agree"}, "clean": {"rev-vdW-DF2": -2.86, "r²SCAN+rVV10": -3.15, "optB88-vdW": -2.71, "RPBE": -2.1}}, "rise_from_the_clean_face_eV": {"rev-vdW-DF2": 0.03, "r²SCAN+rVV10": 0.03, "optB88-vdW": 0.01, "RPBE": 0.18, "range": "0.17 eV, of values near zero (0.02 eV without RPBE)", "signs": "too near zero to tell"}, "in_rev-vdW-DF2": {"bonded": "C to 2 Rh (×2)", "bonded_on_the_clean_face": "C to 2 Rh (×2)", "bonds_to_the_slab_Å": {"C1–Rh(s)": [2.01, 2.15], "C3–Rh(s)": [2.0, 2.17]}, "own_bonds_Å": {"C1–H2": 1.1, "C1–C3": 1.38, "C3–H4": 1.1}, "bader_charge_e": -0.13, "bader_charges_e": {"C1": -0.18, "H2": 0.12, "C3": -0.2, "H4": 0.13}, "work_function_eV": {"the_layer_alone": 6.9, "with_it": 6.58}, "wavenumbers_cm-1": "214 282 329 514 592 758 848 959 1097 1273 3025 3044", "to_the_nearest_spectators_Å": ["H4–O(l) 2.52", "C1–C(l) 2.87", "C1–C(l) 3.15"], "structure_Å": "C1 0.00 0.00 1.61; H2 -0.09 0.68 2.47; C3 0.66 -1.22 1.57; H4 1.22 -1.69 2.39; Rh(s) 1.48 0.11 0.06; Rh(s) -1.23 0.13 0.02; Rh(s) 0.12 -2.18 -0.10; O(l) 2.82 -3.63 2.54; C(l) -2.69 0.96 1.34; C(l) 2.98 0.97 1.34"}, "run_times": ["a search for a fragment's layers with the learned potential PET-MAD (104 atoms): 1,546 s on 16 vCPUs (AMD EPYC).", "anneals by molecular dynamics, and relaxations with a learned potential, and not DFT (76 atoms): 81 s on one shared H100.", "relaxations with a learned potential, and not DFT, 2 runs (76 to 80 atoms): 2 s each on one shared H100.", "rev-vdW-DF2 relaxation of a slab in our DFT code, 9 runs (76 to 80 atoms): 43 to 259 s each on 16 vCPUs (AMD EPYC, Intel Xeon).", "rev-vdW-DF2 single point on a slab in our DFT code, with a search for lower electronic states, 4 runs (76 to 80 atoms): 33 to 343 s each on 16 vCPUs (AMD EPYC).", "a search for a fragment's poses with the learned potential PET-MAD (68 atoms): 91 s on 16 vCPUs (AMD EPYC).", "a search for a fragment's poses among spectators with the learned potential PET-MAD (80 atoms): 197 s on 16 vCPUs (AMD EPYC).", "r²SCAN+rVV10 single point on a slab in our DFT code, with a search for lower electronic states, 2 runs (76 to 80 atoms): 191 to 497 s each on 16 vCPUs (AMD EPYC, Intel Xeon).", "optB88-vdW single point on a slab in our DFT code, with a search for lower electronic states, 2 runs (76 to 80 atoms): 56 to 116 s each on 16 vCPUs (AMD EPYC, Intel Xeon).", "RPBE single point on a slab in our DFT code, with a search for lower electronic states, 2 runs (76 to 80 atoms): 45 to 84 s each on 16 vCPUs (AMD EPYC, Intel Xeon).", "rev-vdW-DF2 force constants of an adsorbate by finite differences in our DFT code (80 atoms): 328 s on 16 vCPUs (AMD EPYC)."]}